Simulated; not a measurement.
{"film": "amorphous InGaZnO₄ of low density (5.53 g/cm³)", "defect": "two H in an oxygen vacancy", "method": "Plane-wave PAW DFT in VASP 6.6.1, with the potentials In_d, Ga_d_GW, Zn, O and H, at 450 eV, in a periodic amorphous cell of about 72 metal atoms, made self-consistent at the one k-point (¼, ¼, ¼). Each run begins with a rough one in PBEsol, which in a charged cell gives a BRMIX warning, as it starts from neutral atoms. Every run is a single point at a structure that r²SCAN relaxed in our DFT code, in a cell that a learned potential had quenched. A defect's structure is a minimum from a search about one site. It needn't be the lowest there, nor its charge the stable one. The cell has one defect for about 100 O, and a uniform background cancels any charge. Its O are matched to the perfect film's by the least movement, which also names any vacant site, and a distance from the defect is from the nearest of that site and its H. r²SCAN and LAK are meta-GGAs, and HSE06 is a screened hybrid. A shift is a core electron's binding energy, as XPS sees it, less its element's mean in the perfect cell. An initial-state shift has no hole, and is that of the depth of r²SCAN's 1s level, for the metals too. A shift with the hole comes from the cost in total energy of taking an electron from one atom's O 1s, In 3d, Ga 2p or Zn 2p shell and out of the cell, while the valence electrons relax, without spin, and the atoms and the other core electrons are held. That cost less the 1s level's depth is set against its mean over eight O, or two atoms of that metal, drawn at random from the perfect cell, and the difference is added to the initial-state shift. A defect's cell is aligned with the perfect one on the levels of the half of the atoms that lie furthest from the defect. The atoms described are any hydroxyl's O, the nearest metal to any H on metal and, where electrons are trapped, the nearby metal or pair of metals whose spheres gain most s electrons in r²SCAN. Beside an H, those must also match the metals that hold the electrons in our DFT code. If that leaves no O or no metal, the most changed one is added, which is that within 4 Å whose 1s level the defect moves most, up or down. In, Ga and Zn count as bonded to O within 2.65, 2.35 and 2.5 Å, and to H within 2.45, 2.2 and 2.25, and H to O within 1.3.", "film's_making": "The film is modelled by 8 cubic, periodic and stoichiometric cells of 168 atoms, with no surface and no hydrogen of their own. A learned potential cooled each from a melt, at 10 K/ps from 1,900 to 700 K, in a swollen box that it then released, which left it less dense, with wider voids. r²SCAN relaxed the cells to zero pressure, though a cube keeps a shear stress of about 1 GPa, and aged them: it put a vacancy (neutral, and +2) or a proton at each O, or a hydride beside each metal atom, relaxed, undid that and relaxed again, and kept any form that was over 0.04 eV lower with no O–O or metal–metal bond. A wider search can still find lower ones. A sputtered or ALD film isn't made so, and its structure may differ.", "known_errors": "An initial-state shift can have the wrong sign beside a defect: in our first 450 or so defects, r²SCAN's hole added 0.4 to 1.0 eV at a hydroxyl, and took 0.3 to 1.0 eV from a metal with trapped electrons, 0.2 ± 0.1 from a hydride's metal and 0.1 ± 0.2 from an O beside a vacancy. Beside a charged defect that was alone, with no free carriers, the shifts would be roughly 0.2 eV higher for each positive charge and lower for each negative one, which can be 100% of them, and that isn't added. The few drawn atoms leave the zero of the shifts with a hole unsure by about 0.04 eV, or 8% of a shift of 0.5 eV. In five defects' cells, a cutoff of 600 eV or four k-points moved r²SCAN's shifts by at most 0.01 eV, or 2% of their mean size. Between gases, such shifts were within about 5% of those of PySCF with all electrons, though each metal had only two or three gases. No larger cell was tried, and no second code has repeated a film.", "lab_check": "Against hydroxyls' measured O 1s shifts in eight crystalline hydroxides and oxyhydroxides, r²SCAN's were 14% (0.16 eV) off on average, mostly too small, which passes our bar of 25%. LAK's and HSE06's were 12% off. In amorphous InGaZnO₄, ZnGa₂O₄ and ZnAl₂O₄, seven separations of O 1s from a metal's line, less the same in that metal's own oxide, were 92% (0.23 eV) off in r²SCAN, which misses that bar, though the sources themselves scatter by 0.1 to 0.3 eV. The shifts of metal–metal bonds in GaSe and InSe had the right sign and were 33% too small, but are too few for a test. No shift at a vacancy or a hydride was checked.", "series": "XPS shifts: pairs of H in oxygen vacancies in amorphous InGaZnO₄ of low density (5.53 g/cm³)", "cell": {"name": "cell 4, site 130", "atoms_with_no_defect": "In24 Ga24 Zn24 O96", "side_Å": 13.16, "film's_density_g/cm³": 5.53}, "charge": "0", "hydrogen_is": "two H on metals", "metals_about_the_vacant_site_in_the_perfect_film": "In2GaZn", "atoms_within_4_Å_of_the_defect_or_described_below,_by_their_numbers_in_this_cell,_xyz_in_Å": "the vacant site: -1.46 0.62 -0.89; H 167: 0.00 0.00 0.00; H 168: -1.76 0.41 -1.46; Ga 39: -0.33 -1.33 0.88; Ga 30: -2.20 1.98 -1.59; Zn 70: -0.92 -0.98 -2.17; In 19: 0.78 1.67 -1.11; O 142: -2.56 2.55 0.13; O 136: -0.05 -2.29 -0.96; O 97: 1.08 -0.48 2.24; O 82: 2.46 0.69 0.00; O 152: 0.53 2.35 0.89; O 117: 0.79 -0.02 -2.46; O 73: -2.10 -1.00 1.20; Ga 38: 1.71 1.18 1.65; O 150: -3.47 1.86 -2.91; O 122: -0.67 2.90 -2.09; In 4: -3.28 0.84 1.29; O 133: -2.11 -1.82 -3.38; In 14: 1.95 -1.56 -1.59; O 79: -4.75 0.68 -0.32; O 161: 0.42 -2.99 1.53; Zn 55: -1.11 3.02 1.61; Zn 62: 2.18 -2.12 1.82; O 106: -1.85 1.53 2.70; O 99: -1.80 0.34 -5.09; Ga 29: -3.02 1.66 -4.68; In 15: -5.39 1.41 -2.22; O 157: 2.95 -2.49 0.02", "atoms": [{"line": "O 1s of atom 97", "is": "the most changed O within 4 Å", "neighbours_(and_how_many_O_each_metal_has)": "Ga at 1.87 Å (4 O), Zn at 2.02 Å (4 O), Zn at 2.05 Å (4 O), Ga at 2.13 Å (4 O)", "from_the_defect_Å": 2.53, "in_the_perfect_film": "Ga at 1.91 Å (4 O), Ga at 1.92 Å (4 O), Zn at 2.06 Å (4 O), Zn at 2.16 Å (4 O)", "moved_from_there_Å": 0.25, "initial-state_shift_in_r²SCAN_eV": 0.19, "of_which_the_change_from_the_perfect_film_eV": -0.44, "shift_with_the_hole_eV": {"r²SCAN": 0.12, "LAK": 0.12, "HSE06": 0.1}}, {"line": "Ga 2p of atom 39", "is": "the nearest metal to an H on metal", "neighbours": "O at 1.83, 1.93, 2.10 and 2.13 Å; H at 1.63 Å; nearest metal Zn at 2.79 Å", "from_the_defect_Å": 1.63, "in_the_perfect_film": "O at 1.78, 1.88, 1.91 and 1.92 Å; nearest metal Zn at 2.74 Å", "moved_from_there_Å": 0.4, "initial-state_shift_in_r²SCAN_eV": 0.07, "of_which_the_change_from_the_perfect_film_eV": -0.25, "shift_with_the_hole_eV": {"r²SCAN": -0.2, "LAK": -0.16, "HSE06": -0.2}}, {"line": "Ga 2p of atom 30", "is": "the nearest metal to an H on metal", "neighbours": "O at 1.84, 1.84 and 1.86 Å; H at 1.63 Å; nearest metal In at 3.04 Å", "from_the_defect_Å": 1.63, "in_the_perfect_film": "O at 1.83, 1.84, 1.85 and 1.86 Å; nearest metal In at 2.90 Å", "moved_from_there_Å": 0.25, "initial-state_shift_in_r²SCAN_eV": 0.62, "of_which_the_change_from_the_perfect_film_eV": 0.35, "shift_with_the_hole_eV": {"r²SCAN": 0.45, "LAK": 0.45, "HSE06": 0.48}}], "other_atoms_within_4_Å": {"columns": "the atom (and its neighbours), its distance from the defect in Å, its initial-state shift in r²SCAN, and the change in that from the perfect film, in eV", "rows": ["Zn 70 (3 O and 1 H, was 4 O) 1.78 0.62 0.59", "In 19 (5 O and 1 H, was 6 O) 2.15 0.35 0.18", "O 142 (InGaZn2) 2.44 0.31 0.24", "O 136 (InGaZn2) 2.49 0.13 -0.41", "O 82 (InGa2, was In2Ga2) 2.56 -0.12 -0.19", "O 152 (InGaZn) 2.56 -0.23 0.02", "O 117 (In2Zn2) 2.58 0.25 0.24", "O 73 (InGaZn) 2.62 -0.38 -0.23", "Ga 38 (4 O) 2.66 0.01 -0.21", "O 150 (InGa2) 2.67 0.66 -0.19", "O 122 (InGa2) 2.69 0.62 0.14", "In 4 (6 O) 2.85 -0.10 -0.28", "O 133 (InGaZn) 2.96 0.19 -0.06", "In 14 (5 O, was 6 O) 2.96 0.20 0.06", "O 79 (In4) 3.21 -0.13 -0.06", "O 161 (InGaZn2) 3.38 -0.10 -0.29", "Zn 55 (4 O) 3.48 -0.06 -0.04", "Zn 62 (4 O) 3.54 0.51 -0.17", "O 106 (InGaZn) 3.62 -0.26 -0.07", "O 99 (InGa2) 3.63 -0.23 -0.13", "Ga 29 (4 O) 3.68 0.01 -0.14", "In 15 (5 O) 3.84 -0.09 -0.14", "O 157 (InZn3) 3.86 0.50 -0.05"]}, "initial-state_shifts_in_r²SCAN_of_the_cell's_95_O": {"mean_change_from_the_perfect_film_of_the_15_within_4_Å_eV": -0.1, "greatest_eV": {"here": 0.93, "at_the_same_sites_in_the_perfect_film": 0.95}, "number_over_+0.8_eV": {"here": 2, "at_the_same_sites_in_the_perfect_film": 4}}, "mean_seconds_for_one_hole_on_16_vCPUs,_with_the_last_two_starting_from_r²SCAN's_orbitals": {"the start in PBEsol": 276, "r²SCAN": 495, "LAK": 582, "HSE06": 2805}, "run_times": ["r²SCAN ground state, with core levels and field gradients, in VASP, 2 runs (168 to 169 atoms): 576 to 605 s each on 16 vCPUs (AMD EPYC).", "single points with a core hole in r²SCAN, then LAK, then HSE06, in VASP, 3 runs (169 atoms): 3,178 to 5,035 s each on 16 vCPUs (AMD EPYC, Intel Xeon).", "LAK ground state, with core levels and field gradients, in VASP (169 atoms): 926 s on 16 vCPUs (Intel Xeon).", "HSE06 ground state, with core levels and field gradients, in VASP (169 atoms): 2,578 s on 16 vCPUs (AMD EPYC)."]}